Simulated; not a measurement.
{"formula": "NbOsSb", "space_group": "F-43m", "property": "spin–orbit splittings at the band edges", "method": {"name": "r²SCAN with spin–orbit coupling", "program": "dft", "known_error": "In our tests on 11 semiconductors with no atom heavier than tellurium, r²SCAN's split-off energies were typically 5% under the measured ones (in Carrier and Wei, arXiv:cond-mat/0403409), while its gaps are usually too narrow, and its spin splittings have had only one test against measurement (Sakano et al., arXiv:1205.3005)."}, "notes": ["The bands, and so the gap, were made self-consistent with spin–orbit coupling, with no atom moved."], "caution": "Some of these results are doubtful; see the notes after them.", "structure": {"cell": {"a": 6.2}, "sites": [["Nb", "4a", 0, 0, 0], ["Os", "4c", 0.25, 0.25, 0.25], ["Sb", "4b", 0.5, 0.5, 0.5]], "relaxed_in": "r²SCAN", "starting_structure": "a calculated one from the Alexandria database"}, "values": {"r²SCAN_gap_without_the_coupling_eV": 0.48, "r²SCAN_gap_with_the_coupling_eV": 0.44, "valence_top_at": "L", "conduction_bottom_at": "X", "valence_spin_splitting_meV": 0, "valence_spin_splitting_coefficient_α_eV_Å": 0.16, "conduction_spin_splitting_meV": 0, "conduction_spin_splitting_coefficient_α_eV_Å": "under 0.05"}, "ground_state": {"method": "r²SCAN", "program": "dft", "energy_above_hull_meV_per_atom": 0, "magnetic_order": "none"}, "notes_on_the_results": {"notes": ["r²SCAN's gap with the coupling, 0.44 eV, is well under HSE06's with spin–orbit coupling, 0.89, which can make the spin splittings many times too large.", "Without the coupling, neither edge is a threefold level that lies clear of the other bands, so no split-off energy is given.", "Spins at the valence edge: the band's two branches lie within 1 meV of each other. Near L they part by 2αk, with a linear coefficient α of 0.16 eV Å along [1 1 1] and next to nothing across it. The two branches carry next to no spin.", "Spins at the conduction edge: the band's two branches lie within 1 meV of each other. Near X they have no splitting that is linear in k, or one with a coefficient under 0.05 eV Å.", "The remaining notes are on the crystal's structure and ground state.", "In r²SCAN, a gap as narrow as this crystal's is often half the real one, or less."]}, "run_times": {"this_property": ["r²SCAN+SOC single point with band energies (3 atoms, 6×6×6 k-mesh, with a search for the band edges over many further k-points): 17 s on 4 vCPUs (AMD EPYC)."]}}